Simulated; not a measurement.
{"film": "amorphous In–Ga–Zn oxide (In:Ga:Zn = 3:2:1)", "defect": "one F in place of an O", "method": "Plane-wave PAW DFT in our DFT code, at the one k-point (¼, ¼, ¼) and at the film's own fixed lattice. r²SCAN found the structures, with the middle of a smooth cutoff at 330 eV in the searches and then at 540 eV. HSE06, DD-PBE0 and HISS are single points at those structures, at 510 eV. DD-PBE0 has 1/ε∞ = 0.267 of exact exchange, by the film's calculated ε∞, and HISS is a double range-separated hybrid. An even number of electrons was relaxed without spin, and then tested for a lower magnetic state in r²SCAN, but not in the hybrids. \"HSE06, relaxed\" is no single point, but has each structure converged again in HSE06. At each charge DFT relaxed starting structures about the site. Where a first round of those gave a form of the wanted sort, with an even number of electrons, a learned potential proposed more. The lowest form of that sort was taken, which needn't be the lowest in the cell. Where hops were searched, it then settled, step by step, into any lower minimum that it reaches with its charge kept, either over less than 0.2 eV or, if that minimum is no hop away, by a way no higher than its lowest hop. The film wasn't annealed about it. At +1 it's the ion F⁻ at the chosen O's site, or within 2.5 Å of it. At −1, r²SCAN searched for a form that traps two further electrons on metals, of which one lies within 4.2 Å of that site or of the ion. Where there is none, or the level (+1/−1) lies over the conduction edge, it's a shallow donor as far as this search shows, and any such trap is at most metastable. Its starts had the ion at or beside its site, so that form and level are for an ion that has had no time to diffuse away. Parting into a neutral vacancy and a distant ion is often lower, and is estimated apart, where both were calculated. That adds the vacancy's formation energy to that of the added ion that is its cell's lowest in r²SCAN, with no interaction or barrier. Charge 0 wasn't searched, since all three traps of one electron that we tested gave it to the band in a larger cell. A formation energy has the Fermi level at the same method's conduction edge, counts F from ½F₂ and O from ½O₂ at rest, and has Kumagai and Oba's correction for a charge's images. A level (q/q′) is the Fermi level at which those charges' lowest forms tie. Unless they say otherwise, levels are counted from the same method's conduction edge in the perfect cell, with its atoms at rest, so a positive one is in the band. The valence edge is that cell's highest filled level, and a level under it means that the holes would rather be in the band. Two charges' forms may lie at different places, and what is calculated from both then includes the energy of that move. A site that has no such form, as one that traps nothing, has no value. Two sites that lead to one form count once. Each quantity is over the sites that have it in all the methods shown, if there are at least four, and a method that lacks over a fifth of its sites isn't shown. Any groups are by the metals about the defect's anion, or for a level or a filling about the O that was taken out.", "film's_making": "The film is modelled by 8 cubic, periodic and stoichiometric cells of 174 atoms, with no surface and no hydrogen of their own. A learned potential cooled each from a melt, at 10 K/ps from 1,900 to 700 K, at no pressure. r²SCAN relaxed the cells to zero pressure, though a cube keeps a shear stress of about 1 GPa, and aged them: it put a vacancy (neutral, and +2) or a proton at each O, or a hydride beside each metal atom, relaxed, undid that and relaxed again, and kept any form that was over 0.04 eV lower with no O–O or metal–metal bond. A wider search can still find lower ones. A sputtered or ALD film isn't made so, and its structure may differ.", "known_errors": {"levels": "At 30 sites of ten such defects in three compositions, r²SCAN's search was repeated with up to twice the starts and other random shakes. Of their 55 forms, 51 kept their energy within 0.05 eV. The other four differed by 0.3 to 0.5 eV (20 to 35% of r²SCAN's mean gap), two each way, so a search can miss a lower form. The two that fell were among the five traps beside F or Cl, so the level (+1/−1) may well be too high, there by 0.15 eV. In cells four times as large, relaxed again in r²SCAN at the lower cutoff and with no new search, 55 formation energies moved by 0.13 eV, and 39 levels by 0.12 (root mean squares; both about 9% of that gap). Those of charged added O, of two holes and of two trapped electrons moved by up to 0.5. At the same structures, 16 r²SCAN levels differed in VASP by 0.04 eV, and 47 formation energies by 0.08 (root mean squares; 3 and 6% of that gap). From each method's conduction edge, 27 two-electron levels of added O, and of N, F or Cl in an O's place, lay on average 0.60 eV higher in r²SCAN than in the RPA with G₀W₀'s edge, and 0.42 higher in HSE06 (20 and 14% of G₀W₀'s gap). DD-PBE0's and HISS's differed from the RPA's by 2 and 4% of it (root mean squares)."}, "lab_check": {"levels": "No energy or level of this defect in an amorphous film was compared with a measurement, so those and their trends with composition are unchecked. In crystals, the enthalpies of making ZnF₂ and GaF₃ from their metals' oxides and F₂, with O₂ given off, were compared with measured ones, at 298 K and with r²SCAN's harmonic modes. HSE06's were 2.5% off (0.05 eV for each F; a root mean square), within our bar of 0.2 eV, r²SCAN's and DD-PBE0's 3%, and HISS's 6%. In crystalline In₂O₃ and ZnO, r²SCAN's search found no form that traps further electrons. That agrees with measured films of In₂O₃ and (Mg,Zn)O, in which F is a shallow donor, though most of their F gives no carrier. HSE06's gap of amorphous InGaZnO₄ is 21% under measured ones, and DD-PBE0's and HISS's are 8 to 9% over."}, "density_g/cm³": 6.15, "sites": "16 in 8 cells, each an O that was chosen at random, apart from its cell's others", "of_which_had_their_hops_searched,_and_so_could_settle_lower": 16, "mean_gap_eV": {"r²SCAN": 1.33, "HSE06": 2.41, "DD-PBE0": 3.27, "HISS": 3.34, "HSE06, relaxed": 2.49}, "sites_with_a_form_from_r²SCAN's_search,_by_charge": {"+1": 16, "−1": 16}, "sites_with_both_even_charges,_by_the_stablest_at_the_conduction_edge": {"r²SCAN": {"+1": 16}, "HSE06": {"+1": 16}, "DD-PBE0": {"+1": 16}, "HISS": {"+1": 16}, "HSE06, relaxed": {"+1": 12}}, "the level (+1/−1) from the conduction edge, in eV": {"sites": 16, "mean": {"r²SCAN": 1.03, "HSE06": 0.87, "DD-PBE0": 0.52, "HISS": 0.61}, "standard_deviation": {"r²SCAN": 0.31, "HSE06": 0.3, "DD-PBE0": 0.3, "HISS": 0.31}, "least": {"r²SCAN": 0.56, "HSE06": 0.41, "DD-PBE0": 0.05, "HISS": 0.13}, "most": {"r²SCAN": 1.61, "HSE06": 1.4, "DD-PBE0": 1.06, "HISS": 1.25}, "HSE06's_mean_by_the_metals": {"In2Ga2": "0.74 at 3 sites", "In2GaZn": "0.99 at 3 sites"}, "note": "At 11 of the 16 the trap is shallow in r²SCAN, and a larger cell may not hold it."}, "the formation energy at charge +1, in eV": {"sites": 15, "mean": {"r²SCAN": -1.17, "HSE06": -1.0, "DD-PBE0": -0.65, "HISS": -0.68, "HSE06, relaxed": -0.95}, "standard_deviation": {"r²SCAN": 0.26, "HSE06": 0.27, "DD-PBE0": 0.28, "HISS": 0.32, "HSE06, relaxed": 0.27}, "least": {"r²SCAN": -1.73, "HSE06": -1.56, "DD-PBE0": -1.2, "HISS": -1.25, "HSE06, relaxed": -1.52}, "most": {"r²SCAN": -0.68, "HSE06": -0.46, "DD-PBE0": -0.09, "HISS": -0.02, "HSE06, relaxed": -0.42}}, "the formation energy at charge −1, in eV": {"sites": 13, "mean": {"r²SCAN": 0.76, "HSE06": 0.6, "DD-PBE0": 0.25, "HISS": 0.38, "HSE06, relaxed": 0.56}, "standard_deviation": {"r²SCAN": 0.59, "HSE06": 0.59, "DD-PBE0": 0.59, "HISS": 0.6, "HSE06, relaxed": 0.58}, "least": {"r²SCAN": -0.2, "HSE06": -0.41, "DD-PBE0": -0.77, "HISS": -0.71, "HSE06, relaxed": -0.45}, "most": {"r²SCAN": 1.7, "HSE06": 1.51, "DD-PBE0": 1.15, "HISS": 1.3, "HSE06, relaxed": 1.45}, "note": "At 8 of the 13 the trap is shallow in r²SCAN, and a larger cell may not hold it."}, "the Fermi level at which the ion at charge +1 would take two electrons and part into a neutral vacancy and a distant ion, from the conduction edge, in eV": {"sites": 15, "mean": {"r²SCAN": 0.87, "HSE06": 0.7, "DD-PBE0": 0.35, "HISS": 0.44, "HSE06, relaxed": 0.66}, "standard_deviation": {"r²SCAN": 0.15, "HSE06": 0.15, "DD-PBE0": 0.16, "HISS": 0.19, "HSE06, relaxed": 0.15}, "least": {"r²SCAN": 0.56, "HSE06": 0.4, "DD-PBE0": 0.03, "HISS": 0.03, "HSE06, relaxed": 0.37}, "most": {"r²SCAN": 1.05, "HSE06": 0.92, "DD-PBE0": 0.58, "HISS": 0.78, "HSE06, relaxed": 0.88}, "note": "At 2 of the 15 the vacancy is shallow in r²SCAN."}, "the energy of filling the same site's vacancy from ½F₂, from charge 0 to +1, with electrons at the conduction edge, in eV": {"sites": 15, "mean": {"r²SCAN": -4.94, "HSE06": -4.57, "DD-PBE0": -4.27, "HISS": -4.72, "HSE06, relaxed": -4.52}, "standard_deviation": {"r²SCAN": 0.33, "HSE06": 0.35, "DD-PBE0": 0.35, "HISS": 0.41, "HSE06, relaxed": 0.35}, "least": {"r²SCAN": -5.44, "HSE06": -5.19, "DD-PBE0": -4.9, "HISS": -5.5, "HSE06, relaxed": -5.11}, "most": {"r²SCAN": -4.29, "HSE06": -3.96, "DD-PBE0": -3.64, "HISS": -4.05, "HSE06, relaxed": -3.92}}, "the energy of filling the same site's vacancy from ½F₂, from charge +2 to +1, with electrons at the conduction edge, in eV": {"sites": 14, "mean": {"r²SCAN": -4.43, "HSE06": -4.43, "DD-PBE0": -4.84, "HISS": -5.19, "HSE06, relaxed": -4.45}, "standard_deviation": {"r²SCAN": 0.34, "HSE06": 0.31, "DD-PBE0": 0.31, "HISS": 0.31, "HSE06, relaxed": 0.32}, "least": {"r²SCAN": -4.86, "HSE06": -4.87, "DD-PBE0": -5.26, "HISS": -5.57, "HSE06, relaxed": -4.9}, "most": {"r²SCAN": -3.91, "HSE06": -3.93, "DD-PBE0": -4.34, "HISS": -4.61, "HSE06, relaxed": -3.9}}}